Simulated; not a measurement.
{"formula": "LaNiC2", "space_group": "Amm2", "property": "relaxed structure and ground state", "method": {"name": "rev-vdW-DF2", "program": "VASP 6.6.1", "in_general": "The crystal is relaxed with density functional theory in VASP, a plane-wave PAW code, using rev-vdW-DF2, a nonlocal van der Waals functional, with spin. DFT starts from a learned potential's guess (PET-MAD or PET-OMat) where that lies near the starting structure, and from the starting structure too where the guess goes far. A few collinear magnetic orders are tried wherever a moment survives, and the relaxation keeps the starting symmetry unless such an order lowers it. All this is at 0 K, for perfectly ordered crystals, without zero-point energy, spin–orbit coupling or a Hubbard U. VASP gives the energies, forces and stresses, and our own optimiser moves the atoms and the cell, with the stress corrected for the finite cutoff."}, "values": {"volume_Å3_per_atom": 13.79, "density_g_per_cm3": 6.67, "formation_energy_eV_per_atom": -0.321, "band_gap_eV": 0.0, "magnetic_order": "none"}, "structure": {"cell": {"a": 3.964, "b": 4.55, "c": 6.117}, "sites": [["La", "2a", 0, 0, 0], ["Ni", "2b", 0.5, 0, 0.3876], ["C", "4e", 0.5, 0.1497, 0.6982]], "relaxed_in": "rev-vdW-DF2", "starting_structure": "a calculated one from the Materials Project", "before_relaxation": {"space_group": "Amm2", "cell": {"a": 3.997, "b": 4.539, "c": 6.119}, "sites": [["La", "2a", 0, 0, 0], ["Ni", "2b", 0.5, 0, 0.389], ["C", "4e", 0.5, 0.1496, 0.6991]]}}, "notes_on_the_results": {"notes": ["Relaxed LaNiC₂: space group Amm2, 4 atoms in the primitive cell, 13.79 Å³ per atom, 6.67 g/cm³", "Neighbours: La has 8 C (4 at 2.79 and 4 at 2.82 Å), 6 Ni at 3.09 Å and 4 La at 3.81 Å. Ni has 4 C (2 at 1.97 and 2 at 2.02 Å) and 6 La at 3.09 Å. C has 1 C at 1.36 Å, 2 Ni at 1.97 and 2.02 Å and 4 La (2 at 2.79 and 2 at 2.82 Å). The shortest Ni–Ni distance is 3.81 Å.", "Formation energy: −0.321 eV per atom, from double hcp La (space group P6_3/mmc), ferromagnetic fcc Ni (space group Fm-3m) and graphite (space group P6_3/mmc).", "Magnetism: no moments. No lower state came from starting with parallel or opposed spins.", "Band gap (rev-vdW-DF2): none, so it is a metal. The density of states at the Fermi level, averaged over about 0.1 eV, is 0.56 per eV per atom."]}, "run_times": {"this_calculation": ["VASP, rev-vdW-DF2 single point, 11 runs (light settings): from 36 s (4 atoms, 105 k-points, spin-polarised) to 3.1 min (8 atoms, 240 k-points, spin-polarised) on 16 vCPUs, summing to 14 min.", "The learned potential PET-OMat, finite-difference Hessian to precondition DFT's relaxation, 2 runs (4 atoms): 9 s each on 4 vCPUs (AMD EPYC).", "VASP, rev-vdW-DF2 relaxation, 2 runs (4 atoms): 2.3 min (384 k-points, 3 steps) and 7.9 min (2,016 k-points, 4 steps) on 16 vCPUs (Intel Xeon).", "VASP, rev-vdW-DF2 single point with band energies (4 atoms, 800 k-points, bands at 312 k-points): 72 s on 16 vCPUs (AMD EPYC).", "Together these used 6.7 vCPU-hours."]}}